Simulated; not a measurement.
{"material": "amorphous Al₀.₈Zr₀.₂O₁.₃₇N₀.₁₅ on GaN", "family": "amorphous insulators on GaN and silicon carbide", "design": {"channel": "GaN", "host": "Al", "guest": "Zr", "share": 0.2, "nitrogen": 0.1}, "what": "band alignment of amorphous Al₀.₈Zr₀.₂O₁.₃₇N₀.₁₅ on GaN(0001)", "method": "The line-up is the mean of 10 stacks in r²SCAN, and the insulator's edges are the median of 6 vibrating cells in dielectric-dependent PBE0. All were quenched with the learned potential PET-MAD. The channel's edges are HSE06's, with spin–orbit coupling. The code is our DFT code, but for the channel's lattice and spin–orbit shift and the permittivity, which are VASP's. The interfaces are abrupt, with no interlayer. A stack has a gap if r²SCAN gives it over 0.3 eV at its one k-point. The others are averaged in, and the barriers are unsound if they are the majority. VASP is version 6.6.1, in our patched build r9 for the channel, and our patched build r10 for the permittivity. Stacks and cells of the glass are tested by their structures, with limits of our own, and those that fail are left out of the means. A stack fails if no chain of bonds leads through its insulator, if it holds a molecule of N₂, or if it partly crystallised. A cell of the glass fails for either of the last two reasons, and also counts as partly crystallised if neighbouring cations' bond-order vectors q₆ overlap by over 0.5 on average. One with a bond between two anions is also run in r²SCAN on 2×2×2 k-points, and fails unless it has a gap of at least 0.5 eV there. Any that fail several tests are counted under only one. The method's own check against measurements was made without these tests. In 1 of the 6 cells of the glass that count, the conduction edge passes over a different number of empty levels in the snapshot than at rest, so its shift with the vibrations is partly a change of level. PET-MAD gives forces in two ways, as the gradient of its energy and by a quicker direct prediction, which needn't agree with it. The glass alone was quenched with the gradient. The stacks, and the glasses in the method's own check against measurements, were quenched with the direct forces. On average, the middles of the stacks' films are 93% as dense as the glass. The optical permittivity is from r²SCAN in VASP.", "check_against_measurements": {"summary": "Barriers for holes were compared with 18 photoemission values from three groups, mostly of simple oxides on GaN. A change of insulator within one group's values was 0.63 eV off, against 1.03 eV for predicting no change, but among the metal oxides alone it was hardly better than predicting no change. Barriers for electrons failed the same check (1.6 eV off, no better than no change), and oxynitrides, the interface's own dipole and the other properties are unchecked.", "properties": {"barrier for holes": {"bar": "missed, with an error in a change of 0.63 eV, where 0.5 was allowed and predicting no change gives 1.03", "least_change_taken_as_resolved": "0.65 eV"}}, "failed": {"barrier for electrons": "an error in a change of 1.63 eV, against a bar of 0.50 and 1.60 for predicting no change"}}, "known_limit": "Against 12 measured cases on GaN and SiC, ten of this method's conduction edges were within about 0.8 eV, as often high as low. MgO's was about 3 eV too low, and that of an oxide of Al and Ti 1.5 eV too high. So a change in the barrier for electrons between insulators was no better than predicting none.", "caveats": ["By our own rule, a cell is partly crystallised if its cations' strongest Bragg peak is over half a perfect crystal's. Glassy ones have 0.15 to 0.4 of it, and some lie between.", "The hybrid's gaps of these glasses can miss those of real films by about 2 eV either way. Silica's is 9.9 eV against a measured 8.9 (Afanas'ev and Stesmans, 2000), and MgO's barriers on GaN are 2.3 eV for holes and 0.1 for electrons, against a measured 1.2 and 2.8 (Supardan and colleagues, 2019)."], "against_photoemission": "This very pair wasn't compared. In the check's Al₂O₃ on GaN, the insulator's conduction edge over the channel's valence edge is 0.13 eV above the median of 3 series of measurements (whose values span 0.8 eV), and the barrier for holes is within 0.1 eV of the median of 2 series of measurements (whose values span 0.8 eV). Nitrogen moves the valence edge, and this design may miss by another amount.", "percent_of_stacks_with_a_gap": 100.0, "channel_gap_ev": 3.154, "values": {"electron_barrier_ev": 2.133, "hole_barrier_ev": 0.99, "insulator_gap_ev": 6.277, "density_g_cm3": 3.585, "optical_permittivity": 3.282}, "standard_errors_of_sampling": {"electron_barrier_ev": 0.129, "hole_barrier_ev": 0.111, "insulator_gap_ev": 0.106, "density_g_cm3": 0.025, "optical_permittivity": 0.024}, "tests_of_the_structures": {"stacks": {"calculated": 10, "passed": 10}, "cells_of_the_glass": {"calculated": 6, "passed": 6}}, "definitions": "The barrier for holes is the channel's valence edge less the insulator's, and that for electrons is the insulator's conduction edge less the channel's. By our own rule, the glass's valence edge passes over one filled level for every 20 anions, which in oxides usually puts it 0.2 to 0.7 eV under the highest, and with nitrogen can put it further. Its conduction edge passes over up to as many empty levels that are spread over fewer than ten atoms.", "run_times": ["r²SCAN and HSE06 on the channel's crystal in our DFT code (4 atoms): 11 s on 16 vCPUs (Intel Xeon).", "melt and quench of the insulator on the channel with PET-MAD, 10 runs (303 atoms): 665 to 1,702 s each on 16 vCPUs (AMD EPYC, Intel Xeon).", "r²SCAN relaxation of the stack in our DFT code, 10 runs (393 atoms): 339 to 525 s each on 16 vCPUs (AMD EPYC, Intel Xeon).", "melt, quench and vibrations of the glass with PET-MAD, on its energy's gradient, 6 runs (116 atoms): 3,473 to 4,675 s each on 4 vCPUs (AMD EPYC).", "r²SCAN relaxation of the glass in our DFT code, 6 runs (116 atoms): 71 to 213 s each on 16 vCPUs (AMD EPYC).", "levels of the glass in our DFT code, once with HSE06 and twice with dielectric-dependent PBE0, 6 runs (116 atoms): 131 to 172 s each on 16 vCPUs (AMD EPYC)."]}